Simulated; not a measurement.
{"property": "core-level binding energies and their shifts (XPS)", "surface": "amorphous Al₂O₃ with 7.2 OH per nm²", "species": "AlMe3 (trimethylaluminium), after a reaction on the surface. It is split into C2H6Al (bonded to the surface's O) and CH3 (bonded to the surface's Al). Within the adsorbate 1 Al–C bond opened. Within the slab 1 Al–O and 1 O–H bonds opened and 1 O–H bond formed.", "structure_from": "r²SCAN+rVV10 in our DFT code relaxed it, after a search with a learned potential. That search was for the whole adsorbate and met this product on the way, so other products may lie lower, and the barrier to it wasn't calculated. In that functional it lies at -1.95 eV from the clean slab and the free adsorbate.", "series": ["Core levels of the products of the adsorption of the methylaluminium chlorides on amorphous Al₂O₃ with 7.2 OH per nm², changing the number of Cl", "Core levels of the products of the adsorption of compounds of Al on amorphous Al₂O₃ with 7.2 OH per nm², changing the ligands", "Core levels of the products of the adsorption of the compounds MMe3 on amorphous Al₂O₃ with 7.2 OH per nm², changing the central atom M", "Core levels of the products of the adsorption of AlMe3 on hydroxylated amorphous oxides, changing the oxide", "Core levels of the products of the adsorption of AlMe3 on hydroxylated Al₂O₃, changing its form and face", "Core levels of the products of the adsorption of AlMe3 on amorphous Al₂O₃, changing how the surface is ended"], "slab": "The slab was cut from a glass that the learned potential PET-MAD-S 1.6 quenched from the melt, and that r²SCAN+rVV10 relaxed to zero stress. Its lower part is held, and carries three split water molecules. That potential placed the water, and annealed the slab, and r²SCAN+rVV10 then chose among several forms. Here its cell has 37 Al, 61 O, 23 H and 3 C in all, on 1.11 nm², which makes 0.90 of the added species per nm². This is one patch of 1.1 nm² of one glass, whose sites differ from each other and from other patches'. The clean face is metastable, as a rearranged form of a slab of 111 atoms lies about 1.0 eV lower in r²SCAN+rVV10.", "definition": "A binding energy is the energy that takes one electron out of that atom's core shell, with the other electrons relaxed and the nuclei held, as in the main line of an X-ray photoelectron spectrum (XPS). It counts from the clean face's vacuum level, with the substrate's own lines held where they are on the clean face, as spectra are aligned in practice. A measured spectrum counts from the sample's Fermi level, and so lies several eV lower, so it's the distances between the lines here, the substrate's included, that compare with one. A shift is this line less the other, so that a positive one is a higher binding energy. Its initial-state part is the change in the depth of the shell's Kohn–Sham level without a hole, and its final-state part is the rest, which is negative where the hole is better screened. Satellites, multiplets and vibrations are left out.", "method": "Plane-wave PAW DFT in VASP 6.6.1, in r²SCAN, HSE06 and PBEsol, all on that one structure, with a cutoff of 450 eV, real-space projectors, Gaussian smearing of 0.05 eV, the Γ point, and the Coulomb kernel cut off across the vacuum. The PAW files are Al_GW, O, H and C. Each energy is the difference of two self-consistent total energies, with and without the hole (ΔSCF). The hole is spherical and has no spin, and the rest of the core is frozen. The runs have no spin. The electron leaves the slab. Our own classical correction turns the thin slab, with a hole in every cell, into a thick solid with one hole. It treats the hole as a charge in a layered dielectric (after Komsa and Pasquarello, Phys. Rev. Lett. 110, 095505, 2013), whose permittivity is the slab's own answer to a field in r²SCAN. With a hole the bands' fillings are held, with few or no empty bands, so VASP's warnings of too few bands and of their order are expected. The energy is minimised until a step gains under 3 meV, or for at most 16 steps (twice, if those still gain over 30), in PBEsol from the ground state's orbitals, and then in each other functional from the last one's. That aims at the state which grows out of the ground state, though where the hole pulls an empty level down, electrons can drift into it. Charges are Bader's, from critic2, and count the hole's own. They're only a rough guide to a shift, since a hole makes its atom's basin swell, and the border between two atoms of one element moves easily. So a species' gain of Bader electrons overstates what the hole draws from the slab, most of all where its atom is bonded to the surface. A bond here is a distance within about 0.4 Å of the sum of two covalent radii. For H that is 0.3 Å, so a line's fragment may be named without an H that bridges to the surface.", "scale": "The calculation gives only differences, so each functional is made to match one measured line of each element, which no shift depends on: Al 2p3/2 at 72.7 eV from the Fermi level in aluminium (as given by Preobrajenski et al., 2021), with HSE06 made to match r²SCAN on AlCl3 gas instead; C 1s at 290.84 eV in CH4 gas (as given by Wang and Chong, 2025); O 1s at 539.9 eV in H2O gas (as given by Ozaki et al., 2016). ", "known_errors": "Our lab check was on OH, water and small molecules on oxides, half of them on TiO₂. r²SCAN missed 14 measured shifts between two lines of one element in one sample by 0.30 eV on average, or 11% of their mean size (HSE06 by 0.31 eV and PBEsol by 0.29 eV), and by 1.1 at most, and had the right sign in 14 of the 14 of 0.2 eV or more. It missed 4 distances between lines of unlike elements by 0.34 eV on average, or 0.16% (HSE06 by 0.26 eV and PBEsol by 0.53 eV), and by 0.5 at most. That met our own marks. It had no case like this one, with such a species on this sort of substrate, so these values' errors may be larger. The scale of Al is set in a metallic crystal, and carries over to other materials less well. On such scales r²SCAN's binding energies of gases were off from measurements by -0.1 to +0.1 eV for Sn, -1.2 to -0.3 eV for Ti, -1.1 to -0.3 eV for Cr, +0.3 to +0.4 eV for Fe and +0.2 to +0.9 eV for Co (at most 0.3%), and no other element was tested. A distance between such a line and another element's has that error too, and shifts between like compounds should be surer. On the molecules by which we chose the PAW files, r²SCAN's shifts differed on average from those of all-electron PySCF, whose whole core relaxes, by 0.15 eV for Al (6%; 6 molecules; 0.09 eV in the final-state part alone), 0.05 eV for C (1%; 10 molecules; 0.03 eV in the final-state part alone) and 0.03 eV for O (2%; 8 molecules; 0.05 eV in the final-state part alone). In tests on a few insulators and semiconductors, a line moved by 0.03 eV on average and 0.16 at most with the holes twice as far apart, at the same coverage (21 holes, in PBEsol); by 0.03 eV on average and 0.10 at most with a thicker slab (9 holes, in PBEsol); by 0.01 eV on average and 0.08 at most with a finer k-mesh (15 holes, in PBEsol); by 0.03 eV on average and 0.13 at most with a cutoff of 600 eV and exact projectors (9 holes, in r²SCAN). Between our thin slabs of one compound, the distance of the substrate's own lines from each other varies by up to about 0.4 eV (0.7 in SrTiO₃). No shift of a surface species from a free molecule was checked against measurements, and such a one also has the error of the face's vacuum level. The lines are for this coverage, and include the field of the species in the other cells. In three PBEsol tests outside metals, a quarter of the coverage moved a line by 0.14 to 0.37 eV, or 14 to 27% of the species' change to the vacuum level. A line also depends on its structure: bonds 0.02 Å shorter moved one molecule's Hf 4f by 0.22 eV.", "not_calculated": "The lines of 1 further sort of atom in or beside the species.", "substrate": {"about": "Its own lines are of a hole on one atom near the clean slab's middle, which is only 5 Å under its outermost atoms, moved by their initial-state shifts to the mean of that element's atoms there.", "binding_energy_eV": {"Al 2p3/2": {"r²SCAN": 79.2, "HSE06": 79.16, "PBEsol": 78.93}, "O 1s": {"r²SCAN": 536.03, "HSE06": 535.99, "PBEsol": 536.04}}, "standard_deviation_of_those_atoms'_levels_in_r²SCAN_eV": {"Al": 0.38, "O": 0.44}, "electronic_permittivity_in_the_slab's_middle_in_r²SCAN": 2.8, "change_of_the_vacuum_level_from_the_clean_face's_in_r²SCAN_eV": 0.25}, "lines": [{"line": "Al 2p3/2", "atom": "Al1", "which_is": "Al in C2H6Al, bonded to 2 C, and to 2 O of the surface", "atoms_like_it_with_itself": 1, "bond_lengths_ang": {"C": [1.96, 1.97], "surface O": [1.89, 1.94]}, "height_over_the_clean_face's_outermost_heavy_atom_ang": 0.0, "binding_energy_eV": {"r²SCAN": 78.35, "HSE06": 78.31, "PBEsol": 78.19}, "shifts": [{"from": "the substrate's own line", "eV": {"r²SCAN": -0.85, "HSE06": -0.84, "PBEsol": -0.74}, "initial-state_part_in_r²SCAN_eV": -0.93, "final-state_part_in_r²SCAN_eV": 0.08}, {"from": "free AlMe3's Al bonded to 3 C", "eV": {"r²SCAN": -0.99, "HSE06": -0.99, "PBEsol": -1.13}, "initial-state_part_in_r²SCAN_eV": 0.0, "final-state_part_in_r²SCAN_eV": -0.99}], "in_r²SCAN": {"bader_charge_without_and_with_the_hole_e": [2.35, 2.51], "species'_gain_of_bader_electrons_with_the_hole": 0.27, "correction_for_the_hole's_images_already_included_eV": 3.02}}, {"line": "C 1s", "atom": "C2", "which_is": "C in CH3, bonded to 3 H, and to Al of the surface", "atoms_like_it_with_itself": 1, "bond_lengths_ang": {"H": [1.09, 1.09, 1.1], "surface Al": [1.97]}, "height_over_the_clean_face's_outermost_heavy_atom_ang": 0.2, "binding_energy_eV": {"r²SCAN": 287.64, "HSE06": 287.69, "PBEsol": 287.73}, "shifts": [{"from": "free AlMe3's C bonded to 3 H and Al", "eV": {"r²SCAN": -1.82, "HSE06": -1.78, "PBEsol": -1.81}, "initial-state_part_in_r²SCAN_eV": -0.87, "final-state_part_in_r²SCAN_eV": -0.95}], "in_r²SCAN": {"bader_charge_without_and_with_the_hole_e": [-0.61, -1.33], "species'_gain_of_bader_electrons_with_the_hole": 0.16, "correction_for_the_hole's_images_already_included_eV": 3.0}}, {"line": "C 1s", "atom": "C3", "which_is": "C in C2H6Al, bonded to 3 H and Al", "atoms_like_it_with_itself": 2, "bond_lengths_ang": {"H": [1.09, 1.09, 1.1], "Al": [1.96]}, "height_over_the_clean_face's_outermost_heavy_atom_ang": 1.7, "binding_energy_eV": {"r²SCAN": 288.02, "HSE06": 288.07, "PBEsol": 288.1}, "shifts": [{"from": "free AlMe3's C bonded to 3 H and Al", "eV": {"r²SCAN": -1.43, "HSE06": -1.41, "PBEsol": -1.45}, "initial-state_part_in_r²SCAN_eV": -0.6, "final-state_part_in_r²SCAN_eV": -0.83}], "in_r²SCAN": {"bader_charge_without_and_with_the_hole_e": [-0.64, -1.33], "species'_gain_of_bader_electrons_with_the_hole": 0.11, "range_of_the_like_atoms'_initial-state_shifts_from_this_one_eV": [0.0, 0.16], "correction_for_the_hole's_images_already_included_eV": 3.21}}, {"line": "Al 2p3/2", "atom": "Al4", "which_is": "surface Al bonded to 4 O, and to C of the species", "atoms_like_it_with_itself": 1, "bond_lengths_ang": {"O": [1.9, 1.91, 1.97, 1.98], "species C": [1.97]}, "height_over_the_clean_face's_outermost_heavy_atom_ang": -1.5, "binding_energy_eV": {"r²SCAN": 78.94, "HSE06": 78.9, "PBEsol": 78.7}, "shifts": [{"from": "the substrate's own line", "eV": {"r²SCAN": -0.26, "HSE06": -0.25, "PBEsol": -0.23}, "initial-state_part_in_r²SCAN_eV": -0.29, "final-state_part_in_r²SCAN_eV": 0.03}], "in_r²SCAN": {"bader_charge_without_and_with_the_hole_e": [2.46, 2.74], "correction_for_the_hole's_images_already_included_eV": 2.82}}, {"line": "O 1s", "atom": "O5", "which_is": "surface O bonded to 3 Al, and to Al of the species", "atoms_like_it_with_itself": 1, "bond_lengths_ang": {"Al": [1.88, 1.97, 2.12], "species Al": [1.94]}, "height_over_the_clean_face's_outermost_heavy_atom_ang": -1.6, "binding_energy_eV": {"r²SCAN": 536.22, "HSE06": 536.17, "PBEsol": 536.24}, "shifts": [{"from": "the substrate's own line", "eV": {"r²SCAN": 0.19, "HSE06": 0.18, "PBEsol": 0.2}, "initial-state_part_in_r²SCAN_eV": 0.35, "final-state_part_in_r²SCAN_eV": -0.16}], "in_r²SCAN": {"bader_charge_without_and_with_the_hole_e": [-1.69, -0.98], "correction_for_the_hole's_images_already_included_eV": 2.81}}, {"line": "O 1s", "atom": "O6", "which_is": "surface O bonded to H and 2 Al", "atoms_like_it_with_itself": 1, "bond_lengths_ang": {"H": [1.0], "Al": [1.8, 1.8]}, "hydrogen_bonds": ["donated to O, 1.77 Å from the H"], "height_over_the_clean_face's_outermost_heavy_atom_ang": -2.5, "binding_energy_eV": {"r²SCAN": 538.19, "HSE06": 538.19, "PBEsol": 538.09}, "shifts": [{"from": "the substrate's own line", "eV": {"r²SCAN": 2.16, "HSE06": 2.2, "PBEsol": 2.05}, "initial-state_part_in_r²SCAN_eV": 1.56, "final-state_part_in_r²SCAN_eV": 0.6}], "in_r²SCAN": {"bader_charge_without_and_with_the_hole_e": [-1.56, -0.92], "correction_for_the_hole's_images_already_included_eV": 2.69}}, {"line": "O 1s", "atom": "O7", "which_is": "surface O bonded to H and Al, and to Al of the species", "atoms_like_it_with_itself": 1, "bond_lengths_ang": {"H": [0.96], "Al": [1.81], "species Al": [1.89]}, "height_over_the_clean_face's_outermost_heavy_atom_ang": -0.2, "binding_energy_eV": {"r²SCAN": 537.93, "HSE06": 537.89, "PBEsol": 537.86}, "shifts": [{"from": "the substrate's own line", "eV": {"r²SCAN": 1.9, "HSE06": 1.9, "PBEsol": 1.82}, "initial-state_part_in_r²SCAN_eV": 0.93, "final-state_part_in_r²SCAN_eV": 0.97}], "in_r²SCAN": {"bader_charge_without_and_with_the_hole_e": [-1.49, -0.86], "correction_for_the_hole's_images_already_included_eV": 2.95}}], "agreement_of_the_functionals": {"shifts_whose_sign_they_agree_on": 8, "shifts_whose_sign_they_disagree_on": 0, "their_mean_span": "0.07 eV, or 6% of the shifts' mean size"}, "clean_face's_top_atoms'_binding_energies_in_r²SCAN_eV": ["O bonded to H and 2 Al, 1.3 Å deep: 537.32", "O bonded to H and 2 Al, 2.4 Å deep: 537.54", "Al bonded to 5 O, 1.4 Å deep: 79.40", "Al bonded to 5 O, 3.2 Å deep: 79.84", "O bonded to H and Al, 0.0 Å deep: 536.31", "O bonded to H and Al, 0.5 Å deep: 537.19", "O bonded to H and 3 Al, 2.9 Å deep: 537.35", "Al bonded to 6 O, 2.8 Å deep: 79.67", "O bonded to 3 Al, 2.8 Å deep: 535.97", "O bonded to 3 Al, 2.8 Å deep: 536.76", "Al bonded to 4 O, 3.0 Å deep: 79.31", "O bonded to 2 Al, 2.5 Å deep: 535.84"], "structure": {"about": "In Å, with z along the outward normal. The atoms with lines are numbered, and the rest of the species and the slab's nearest atoms follow.", "cell_ang": [[10.363, 0.0, 0.0], [-0.074, 10.699, 0.0], [0.0, 0.0, 24.0]], "atoms": ["Al1 0.00 0.00 0.00", "C2 -3.35 1.42 0.22", "C3 -0.97 -0.04 1.70", "Al4 -2.42 1.22 -1.51", "O5 -1.09 -0.24 -1.58", "O6 3.14 -0.77 -2.55", "O7 0.35 -1.84 -0.25", "H -1.87 -0.67 1.72", "H -1.25 0.93 2.11", "H -0.26 -0.49 2.42", "C 1.75 0.88 0.16", "H 2.01 0.90 1.23", "H 1.76 1.92 -0.19", "H 2.58 0.36 -0.33", "H -3.55 0.49 0.75", "H -2.86 2.09 0.93", "H -4.33 1.87 0.00", "H 0.35 -2.43 0.51", "H 2.22 -1.13 -2.43", "Al 4.10 -1.93 -3.54", "Al 2.78 0.93 -3.02", "Al -0.68 -2.07 -1.72", "O -0.88 2.31 -1.32", "O -3.78 0.20 -2.37", "O -3.35 2.69 -2.46", "Al -0.23 -0.09 -3.52", "H 1.39 3.83 -1.28", "H 3.60 3.37 -0.05", "H -1.08 3.17 -0.89", "O 0.61 -1.59 -2.98", "O 1.54 3.54 -2.19", "O -1.17 1.47 -3.83", "O 2.85 -3.01 -4.00", "Al -4.64 1.64 -2.99", "O 1.08 1.00 -2.79", "O 5.11 -0.90 -4.53", "O -2.04 -1.37 -3.96", "O 3.58 4.12 -0.65", "O -2.20 -2.96 -1.10", "O 3.03 1.17 -4.75", "O -0.34 -3.74 -2.38"]}, "run_times": ["the ground state of a slab in VASP, in PBEsol and then r²SCAN and then HSE06, with its answer to a field (124 atoms): 670 s on 16 vCPUs (AMD EPYC).", "a core hole of a slab in VASP, in PBEsol and then r²SCAN and then HSE06, 7 runs (124 atoms): 338 to 555 s each on 16 vCPUs (AMD EPYC, Intel Xeon)."]}